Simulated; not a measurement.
{"formula": "Ca3AsBr3", "space_group": "Pm-3m", "property": "Seebeck coefficient against doping and temperature", "of": {"carriers": "electrons"}, "method": {"name": "Boltzmann equation at a constant relaxation time, on r²SCAN's bands with spin–orbit coupling and without rVV10", "program": "The DFT code and BoltzTraP2 26.3.1", "known_error": "In our only tests with gaps over 1 eV in r²SCAN, on three oxides and TiCoSb, whose gaps reach 2.2 eV, it fell short of all 14 measured coefficients, typically by a third."}, "notes": ["Each mass is that of one parabolic band with as many electrons and the same conductivity or Seebeck coefficient.", "While one sign of carrier conducts, the coefficient depends on how the relaxation time changes with energy, and not on its length. The second set of values has scattering in proportion to the density of states, which in doped crystals missed measurements by more, nearly always falling short, and sometimes had the wrong sign.", "The highest power factor is sought among the dopings of 10¹⁷ to 10²¹ per cm³ that give the coefficient the carriers' own sign, and leave the Fermi level within 0.5 eV of the gap.", "Doping only moves the Fermi level in the static crystal's bands, which is crude at 10²¹ per cm³. Phonon drag and polarons are left out, and whether the crystal can be so doped or so heated isn't calculated.", "The remaining notes are on the crystal's structure and ground state.", "The gap in r²SCAN+rVV10 is typically 20 to 30% too narrow, by our tests."], "structure": {"cell": {"a": 5.889}, "sites": [["Ca", "3c", 0, 0.5, 0.5], ["As", "1b", 0.5, 0.5, 0.5], ["Br", "3d", 0.5, 0, 0]], "relaxed_in": "r²SCAN+rVV10", "starting_structure": "a calculated one from the Materials Project"}, "values": {"net_doping_per_cm3": [1e+18, 1e+19, 1e+20, 1e+21], "seebeck_coefficient_microvolt_per_K": {"300 K": [-520, -324, -144, -42], "600 K": [-613, -415, -224, -79], "900 K": [-669, -471, -276, -110]}, "seebeck_coefficient_with_scattering_by_density_of_states_microvolt_per_K": {"300 K": [-474, -279, -106, -18], "600 K": [-561, -364, -176, -46], "900 K": [-614, -416, -224, -74]}, "conductivity_over_relaxation_time_1e18_per_ohm_m_s": {"300 K": [0.055, 0.55, 5.5, 49], "600 K": [0.054, 0.54, 5.3, 48], "900 K": [0.052, 0.52, 5.1, 47]}, "undoped_seebeck_coefficient_microvolt_per_K": {"900 K": -199}, "undoped_seebeck_coefficient_with_scattering_by_density_of_states_microvolt_per_K": {"900 K": 104}, "undoped_conductivity_over_relaxation_time_1e18_per_ohm_m_s": {"900 K": 6.5e-05}, "undoped_carriers_of_each_sign_per_cm3": {"900 K": 720000000000000.0}, "fermi_level_above_the_conduction_band_bottom_eV": {"300 K": [-0.09, -0.03, 0.05, 0.27], "600 K": [-0.24, -0.12, 0.02, 0.26], "900 K": [-0.41, -0.23, -0.04, 0.24]}, "conductivity_mass_in_electron_masses": {"300 K": [0.51, 0.51, 0.51, 0.57], "600 K": [0.52, 0.53, 0.53, 0.58], "900 K": [0.55, 0.55, 0.55, 0.59]}, "seebeck_mass_in_electron_masses": {"300 K": [1.2, 1.2, 1.2, 1.4], "600 K": [1.3, 1.3, 1.3, 1.4], "900 K": [1.3, 1.3, 1.3, 1.3]}, "highest_power_factor_over_relaxation_time_1e10_W_per_m_K2_s": {"300 K": 11, "600 K": 33, "900 K": 59}, "doping_at_that_power_factor_per_cm3": {"300 K": 1e+20, "600 K": 4e+20, "900 K": 7e+20}, "seebeck_coefficient_at_that_power_factor_microvolt_per_K": {"300 K": -129, "600 K": -127, "900 K": -136}, "gap_of_these_bands_eV": 1.9}, "ground_state": {"method": "r²SCAN+rVV10", "program": "dft", "energy_above_hull_meV_per_atom": 0, "magnetic_order": "none"}, "notes_on_the_results": {"notes": ["The bands have a gap of 1.90 eV, against a gap of 1.97 eV without spin–orbit coupling.", "Within 0.3 eV of their bottom, the conduction bands have minima at Γ (one valley, shared by 3 bands).", "The sums count the calculated bands' states within 1.2 eV of the band edges, with BoltzTraP2's limit on the Fermi function's argument (fd._FD_XMAX) set to 60. For the second set, our script finds the mean squared velocity at each energy in bins of 0.005 meV, on up to eight randomly shifted k-meshes.", "BoltzTraP2 interpolated the bands from 69 k-points that symmetry leaves distinct, and misses further points near the edges by about 1 meV. As a check, the sums were repeated with those further points in the interpolation, with other random shifts. That changes the given tables of Seebeck coefficients and conductivities by 2% or less, with a coefficient's size taken as at least 86 μV/K and at most 500.", "The undoped values hang on the gap, and the coefficient above all on the assumption that electrons and holes have the same relaxation time. At 900 K the two sets disagree even in its sign, so the bands alone don't settle it. At 900 K they hold only for a perfect crystal, since a real one's defects can outnumber so few carriers. At 300 and 600 K so few carriers cross the gap that they aren't given."]}, "run_times": {"this_property": ["r²SCAN single point, 2 runs (7 atoms): 6 s (54 k-points) and 9 s (256 k-points) on 4 vCPUs (AMD EPYC).", "r²SCAN single point with band energies, 2 runs (7 atoms, 54 k-points): 6 s (bands at 2 k-points) and 7 s (bands at 19 k-points) on 4 vCPUs (AMD EPYC).", "r²SCAN+SOC single point with band energies (7 atoms, 54 k-points, bands at 19 k-points): 21 s on 4 vCPUs (Intel Xeon).", "r²SCAN+SOC single point with band energies, 2 runs (7 atoms, 54 k-points): 6 s (bands at 28 k-points) and 10 s (bands at 46 k-points) on 16 vCPUs (AMD EPYC).", "BoltzTraP2, band interpolation and Boltzmann transport, 2 runs (7 atoms, 7 bands): 15 s (69 irreducible k-points) and 15 s (93 irreducible k-points) on 4 vCPUs (AMD EPYC).", "BoltzTraP2, band interpolation and search for valleys (7 atoms, 7 bands, 69 irreducible k-points): 2 s on 4 vCPUs (Intel Xeon).", "Together these used 9.7 vCPU-minutes."]}}